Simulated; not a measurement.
{"formula": "Ta3PdCu", "space_group": "I4mm", "property": "relaxed structure and formation energy", "method": {"name": "r²SCAN", "program": "dft", "known_error": "On alloys and other crystals with few anions or none in our tests, it missed measured formation enthalpies by 0.05 eV per atom and volumes by 1.5% on average. Its competing phases and elements may have used one too. Put on one zero, their energies agreed within 0.13 meV per atom in nine of ten, but about one magnetic run in fifty ended in another state."}, "notes": ["A learned potential took the relaxation's first steps, and DFT finished it. No distortion of lower symmetry was looked for, except any that an order of spins or orbitals brings, so the crystal may be unstable against one.", "The values with spin–orbit coupling rest on a further run, with no atom moved. All the others leave it out.", "The hull is built from a list of measured and predicted phases of these elements, in the same method. Most of those were relaxed by a learned potential and then loosely by DFT, which in a few left the potential's cell as it was.", "In our tests the cohesive energies of 22 transition metals missed by 0.4 eV per atom on average, and a compound carries its elements' errors in proportion.", "The states at the Fermi level are averaged over about 0.1 eV.", "A label such as Ta1 counts that element's sites, in the structure's order.", "The formation energy is relative to bcc Ta, fcc Pd (ferromagnetic in r²SCAN, unlike the real metal; the moments lower that metal by about 10 meV per Pd atom) and fcc Cu.", "Our list of phases has no other structure of this formula, so none was compared."], "values": {"formation_energy_eV_per_atom": -0.162, "energy_above_hull_meV_per_atom": 0, "cohesive_energy_eV_per_atom": 6.54, "band_gap_eV": 0.0, "states_at_fermi_level_per_eV_per_atom": 0.55, "unenhanced_sommerfeld_coefficient_mJ_per_K2_per_mol_of_atoms": 1.31, "density_g_per_cm3": 14.7, "volume_Å3_per_atom": 16.1, "magnetic_order": "none", "formation_energy_with_spin_orbit_eV_per_atom": -0.165, "band_gap_with_spin_orbit_eV": 0.0, "states_at_fermi_level_with_spin_orbit_per_eV_per_atom": 0.57, "dimensions_of_bonding": 3, "is_polar": true, "nearest_neighbours_Å": {"Pd–Cu": 2.69, "Ta–Cu": 2.71, "Ta–Pd": 2.76, "Ta–Ta": 2.81}, "neighbours": {"Ta1": "4 Cu at 2.71 Å, 1 Pd at 2.76 Å and 9 Ta (4 at 2.81, 1 at 3.24 and 4 at 3.28 Å)", "Ta2": "4 Pd at 2.76 Å, 9 Ta (4 at 2.85, 1 at 3.24 and 4 at 3.28 Å) and 1 Cu at 2.85 Å", "Ta3": "12 Ta (4 at 2.81, 4 at 2.85 and 4 at 3.28 Å), 1 Cu at 2.99 Å and 1 Pd at 3.14 Å", "Pd": "4 Cu at 2.69 Å and 6 Ta (5 at 2.76 and 1 at 3.14 Å)", "Cu": "4 Pd at 2.69 Å and 6 Ta (4 at 2.71, 1 at 2.85 and 1 at 2.99 Å)"}, "shortest_distances_of_other_pairs_Å": {"Pd–Pd": 3.28, "Cu–Cu": 3.28}, "lowest_mixture_of_other_formulas": [{"formula": "Ta2Pd", "space_group": "P4/nmm", "share_of_atoms": 0.5, "formation_energy_eV_per_atom": -0.267, "structure_is_from": "OQMD"}, {"formula": "Ta8Pd", "space_group": "I4/mmm", "share_of_atoms": 0.3, "formation_energy_eV_per_atom": -0.096, "structure_is_by_analogy": true}, {"formula": "Cu", "share_of_atoms": 0.2}], "energy_above_that_mixture_meV_per_atom": 0}, "structure": {"cell": {"a": 3.279, "c": 14.979}, "sites": [["Ta", "2a", 0, 0, 0], ["Ta", "2a", 0, 0, 0.2163], ["Ta", "2a", 0, 0, 0.6062], ["Pd", "2a", 0, 0, 0.816], ["Cu", "2a", 0, 0, 0.4069]], "relaxed_in": "r²SCAN", "before_relaxation": {"source": "a guess, made by putting other elements into another crystal's structure, and relaxing or resizing it with learned potentials", "space_group": "I4mm", "cell": {"a": 3.243, "c": 15.311}, "sites": [["Ta", "2a", 0, 0, 0], ["Ta", "2a", 0, 0, 0.2216], ["Ta", "2a", 0, 0, 0.6098], ["Pd", "2a", 0, 0, 0.8209], ["Cu", "2a", 0, 0, 0.4088]]}}, "notes_on_the_results": {"notes": ["The relaxed crystal is itself among the listed phases, one built by analogy with a form of V₃PdCu.", "No lower state came from starting with parallel spins."]}, "run_times": {"relaxation_and_ground_state": ["The learned potential PET-MAD, first guess at the structure, which DFT may not use (5 atoms): 14 s on 4 vCPUs (AMD EPYC).", "r²SCAN single point, 5 runs (5 atoms): from 8 s (512 k-points, light settings) to 15 s (1,125 k-points) on 4 vCPUs (AMD EPYC), summing to 56 s.", "r²SCAN relaxation, 2 runs (5 atoms): 19 s (1,125 k-points, 4 steps) and 22 s (512 k-points, 6 steps) on 4 vCPUs (AMD EPYC).", "r²SCAN single point with band energies (5 atoms, 576 k-points, bands at 223 k-points): 23 s on 4 vCPUs (AMD EPYC).", "r²SCAN single point with density of states (5 atoms, 243 k-points, 1,944-point k-mesh for the density of states): 13 s on 4 vCPUs (AMD EPYC).", "r²SCAN+SOC single point with density of states (5 atoms, 243 k-points, 1,944-point k-mesh for the density of states): 18 s on 16 vCPUs (AMD EPYC).", "Together these used 15 vCPU-minutes."]}}